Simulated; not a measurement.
{"formula": "LaRuCu", "space_group": "Imma", "property": "plasma frequency and Fermi velocity", "method": {"name": "r²SCAN", "program": "The DFT code and BoltzTraP2 26.3.1", "known_error": "In our tests on 28 metals, its plasma frequencies missed the measured ones by 13% in the median and were mostly too high, most of all in the magnets Fe and FeSn, at 1.7 and 2.6 times the measured."}, "notes": ["BoltzTraP2 interpolated the bands from 2158 irreducible k-points. The sums over the Fermi surface are at 300 K, without spin–orbit coupling. The plasma frequency is Drude's, unscreened. All electrons are taken to have one mean free path λ, which isn't calculated. Correlations that make electrons heavier are left out."], "values": {"plasma_frequency_eV": 3.88, "rms_fermi_velocity_1e5_m_per_s": 3.9, "resistivity_times_mean_free_path_1e-16_ohm_m2": 13.4, "lowest_plasma_frequency_eV": 2.88, "highest_plasma_frequency_eV": 5.04, "resistivity_times_mean_free_path_along_best_axis_1e-16_ohm_m2": 8.43, "resistivity_times_mean_free_path_along_worst_axis_1e-16_ohm_m2": 21.2}, "structure": {"cell": {"a": 5.099, "b": 5.342, "c": 7.993}, "sites": [["La", "4e", 0, 0.25, 0.6268], ["Ru", "4a", 0, 0, 0], ["Cu", "4c", 0.25, 0.25, 0.25]], "relaxed_in": "r²SCAN", "starting_structure": "a calculated one from the Alexandria database"}, "ground_state": {"method": "r²SCAN", "program": "dft", "energy_above_hull_meV_per_atom": 7, "magnetic_order": "none"}, "notes_on_the_results": {"notes": ["The plasma frequency is 5.04 eV along b, 3.38 along a and 2.88 along c, with a root mean square of 3.88. On their own k-mesh, these sums have 0.69 states per eV and atom at the Fermi level.", "The resistivity times λ is 8.43 × 10⁻¹⁶ Ω m² along b, 17.2 along a and 21.2 along c, with a harmonic mean of 13.4."]}, "run_times": {"this_property": ["r²SCAN single point with band energies (6 atoms, 432 k-points, bands at 125 k-points): 14 s on 4 vCPUs (AMD EPYC).", "r²SCAN single point with band energies, 7 runs (6 atoms, 432 k-points): from 9 s (bands at 298 k-points) to 16 s (bands at 1,079 k-points) on 16 vCPUs (AMD EPYC), summing to 86 s.", "BoltzTraP2, band interpolation and Boltzmann transport, 4 runs (6 atoms, 5 bands): from 4 s (125 irreducible k-points) to 23 s (2,158 irreducible k-points) on 4 vCPUs (Intel Xeon), summing to 37 s.", "Together these used 26 vCPU-minutes."]}}